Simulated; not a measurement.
{"formula": "ZrMoP", "space_group": "Pnma", "property": "electric field gradients and quadrupole couplings", "method": {"name": "r²SCAN", "program": "dft", "known_error": "In our tests on 74 crystals, 83 quadrupole couplings of various elements lay typically 10% from the measured ones, and within 25% four times in five, though small ones can be far off."}, "notes": ["The gradients are for atoms at rest. Vzz is the tensor's principal value of largest size. A coupling is the size of eQVzz/h, for the isotope's tabulated quadrupole moment Q (Stone, IAEA, INDC(NDS)-0833, 2021)."], "caution": "Some of these results are doubtful; see the notes after them.", "values": {"sites": {"Zr": {"Vzz_1e21_V_per_m2": 1.69, "asymmetry": 0.05, "isotope": "91Zr", "quadrupole_coupling_size_MHz": 7.2, "highest_NQR_line_MHz": 2.16}, "Mo": {"Vzz_1e21_V_per_m2": 4.53, "asymmetry": 0.94, "Vzz_axis": "along b", "isotope": "95Mo", "quadrupole_coupling_size_MHz": 2.41, "highest_NQR_line_MHz": 0.644}, "P": {"Vzz_1e21_V_per_m2": -1.7, "asymmetry": 0.78}}}, "structure": {"cell": {"a": 6.84, "b": 3.503, "c": 8.049}, "sites": [["Zr", "4c", 0.036, 0.25, 0.1698], ["Mo", "4c", 0.1402, 0.25, 0.5595], ["P", "4c", 0.262, 0.25, 0.8592]], "relaxed_in": "r²SCAN", "starting_structure": "a calculated one from the Open Quantum Materials Database"}, "ground_state": {"method": "r²SCAN", "program": "dft", "energy_above_hull_meV_per_atom": 79, "magnetic_order": "none"}, "notes_on_the_results": {"notes": ["By Löwdin's projections, Mo's d orbitals hold 5.46 electrons, and dxy + dx²−y² − (dxz + dyz)/2 − dz² is +0.08, with z along the axis of Vzz. These counts move charge from anions to cations, so they compare only between sites with like neighbours, and to about 0.03 electron. A positive imbalance makes Vzz more positive, but uneven p orbitals, which aren't counted, often outweigh it.", "At Zr and P, a coarser mesh of k-points may change the gradient by up to a quarter, or by 0.04 × 10²¹ V/m² where it is small.", "Where the asymmetry is near 1, Vzz's sign and axis say little.", "The remaining notes are on the crystal's structure and ground state.", "The crystal lies 79 meV per atom above another structure of this formula, one from the Materials Project in space group P-62m."]}, "run_times": {"this_property": ["r²SCAN single point with electric field gradients (12 atoms, 980 k-points): 7 s on 16 vCPUs (AMD EPYC).", "r²SCAN single point with electric field gradients (12 atoms, 420 k-points): 40 s on 4 vCPUs (Intel Xeon).", "r²SCAN single point (12 atoms, 420 k-points): 65 s on 4 vCPUs (Intel Xeon).", "Together these used 8.9 vCPU-minutes."]}}